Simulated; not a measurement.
{"formula": "Ca3Ru2Ge4", "space_group": "C2/m", "property": "optical response and colour of a metal", "method": {"name": "r²SCAN", "program": "dft", "known_error": "In our tests on 21 metals, its reflectance near 633 nm missed the measured one by 4 percentage points in the median, but by 19 to 28 in copper, TiN and AuAl₂, and in an earlier test by 38 in VN."}, "notes": ["The spectrum is that of independent particles, without local fields or spin–orbit coupling. The free electrons' damping isn't calculated, but taken as 0.1 eV. The transitions between bands are smeared by 0.1 eV, and their lifetimes, which would smooth peaks and dips, are left out.", "A reflectance is a flat surface's at normal incidence, and the colour is that of its mirror reflection in daylight. They and ε are means over polarisations. The film is free-standing and has that mean ε, and the sunlight is AM1.5G. The sphere is far smaller than the wavelength, and a value for a range is a mean over photon energy. The dip is the lowest clear local minimum from 390 to 750 nm, and its place is only rough.", "The lowest plasmon is taken as the first energy at which ε₁ rises through zero with an ε₂ under 2, or under 5 if that zero is sharp. The strongest peak of energy loss can lie far higher. Over 8 eV ε₁ often grazes zero, so the plasmon can be many eV wide, and another zero could have counted. Its energy hasn't been tested against measurement."], "values": {"unscreened_plasma_energy_of_free_electrons_eV": 2.79, "least_unscreened_plasma_energy_over_polarisations_eV": 1.81, "polarisation_of_plasmon_and_onset": "in the direction in which the crystal conducts best", "lowest_plasmon_eV": 15.31, "interband_onset_eV": null, "reflectance_percent": {"450 nm": 47, "550 nm": 43, "633 nm": 45, "650 nm": 46}, "permittivity_at_633_nm": {"ε1": 2.3, "ε2": 14}, "dip_in_reflectance": {"wavelength_nm": 570, "reflectance_percent": 42}, "interband_ε2": {"0.5 eV": 40, "0.75 eV": 38, "1 eV": 29, "1.25 eV": 20, "1.5 eV": 16, "2 eV": 13, "3 eV": 10, "5 eV": 6.9}, "colour_CIELAB": {"L*": 72, "a*": 1, "b*": -3, "C*": 3}, "sunlight_absorbed_by_an_opaque_piece_percent": 50, "daylight_through_a_10_nm_film_percent": 33, "width_of_hyperbolic_range_eV": 0.0, "absorption_of_a_small_sphere_in_water_um2_per_um3": {"400 to 700 nm": 16, "700 to 1350 nm": 6.8}, "mean_interband_ε2_from_800_to_2500_nm": 28}, "structure": {"cell": {"a": 11.116, "b": 4.261, "c": 8.256, "beta": 107.56}, "sites": [["Ca", "2a", 0, 0, 0], ["Ca", "4i", 0.3853, 0, 0.3068], ["Ru", "4i", 0.3111, 0, 0.6422], ["Ge", "4i", 0.1081, 0, 0.4105], ["Ge", "4i", 0.2839, 0, 0.9216]], "relaxed_in": "r²SCAN", "starting_structure": "a calculated one, made by putting other elements into a structure from the Materials Project or the Crystallography Open Database and relaxing it with the learned potential PET-OMat"}, "ground_state": {"method": "r²SCAN", "program": "dft", "energy_above_hull_meV_per_atom": 49, "magnetic_order": "none"}, "notes_on_the_results": {"notes": ["The free electrons' plasma energy is 2.79 eV (3.4 along b, 2.9 at 22° from c and 1.8 at 39° from a). The plasmon is given for light polarised in the direction in which the crystal conducts best. That polarisation's ε₁ first rises through zero at 0.67 eV, but with an ε₂ of 46 that is too damped to count as a plasmon. The lowest zero that is sharp, or has little loss, is the plasmon at 15.31 eV.", "For light polarised in the direction in which the crystal conducts best, the ε₂ of the transitions between bands is already over 1 at 0.3 eV, the lowest energy that is looked at, so no onset is given. A clear window, in which it stays under 1 just above the plasmon, is looked for only where the plasmon lies under 5 eV.", "At 633 nm, by axis, ε is −2.5 + 13i at 18° from c, 1.9 + 19i along b and 7.3 + 8.6i at 36° from a. Depending on the polarisation, the reflectance runs from 34 to 51%, a contrast of 18 points by the unrounded values.", "The absorption of a small sphere of it in water has no strong, clear peak between 0.5 and 5 eV, but rises to 63 μm² per μm³ by 5 eV. The sphere's plasmon needs ε₁ near −3.5 and a small ε₂.", "From 2.29 eV to 6.96 eV, ε₁ is negative for one polarisation and positive for another, and that is the widest of several such stretches. But to count as hyperbolic it has to be larger in size than ε₂ in both, and no such range is 0.05 eV wide. Within that stretch it comes nearest at 2.92 eV, where ε is −4.9 + 11i along b and 6.6 + 9.1i nearly perpendicular to the bc plane."]}, "run_times": {"this_property": ["r²SCAN single point with independent-particle optics (9 atoms, 384 k-points, 139 bands, k·p interpolation between the k-points): 52 s on 16 vCPUs (AMD EPYC)."]}}